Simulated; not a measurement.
{"formula": "Ba2CuHgO4", "space_group": "P4/mmm", "property": "relaxed structure and formation energy", "method": {"name": "r²SCAN", "program": "dft", "known_error": "On oxides and halides in our tests, it missed measured formation enthalpies by 0.07 eV per atom and volumes by 1% on average. Its competing phases and elements may have used any of our builds. Put on one zero, their energies agreed within 0.13 meV per atom in nine of ten, but about one magnetic run in fifty ended in another state."}, "notes": ["A learned potential took the relaxation's first steps, and DFT finished it. No distortion of lower symmetry was looked for, except any that an order of spins or orbitals brings, so the crystal may be unstable against one.", "The values with spin–orbit coupling rest on a further run, with no atom moved and the spins started along c. All the others leave it out.", "The hull is built from a list of measured and predicted phases of these elements, in the same method. Most of those were relaxed by a learned potential and then loosely by DFT, which in a few left the potential's cell as it was.", "In our tests the cohesive energies of 22 transition metals missed by 0.4 eV per atom on average, and a compound carries its elements' errors in proportion.", "A label such as O1 counts that element's sites, in the structure's order.", "The formation energy is relative to bcc Ba, fcc Cu, solid Hg and O₂ molecules.", "Our list of phases has no other structure of this formula, so none was compared.", "r²SCAN binds monovalent Cu in oxides too weakly against divalent Cu and the metal, by about 0.1 eV for each Cu atom in our test against measurement. So it makes Cu₂O unstable against CuO and Cu, though the real one is stable.", "Its gap is called direct or indirect in the zone of the magnetic cell, which is twice as large as the crystal's primitive cell and folds its bands.", "r²SCAN can choose the wrong magnetic order, or give one to a crystal that really has none."], "caution": "Some of these results are doubtful; see the notes after them.", "structure": {"cell": {"a": 3.888, "c": 9.632}, "sites": [["Ba", "2g", 0, 0, 0.196], ["Cu", "1c", 0.5, 0.5, 0], ["Hg", "1d", 0.5, 0.5, 0.5], ["O", "2f", 0, 0.5, 0], ["O", "2h", 0.5, 0.5, 0.2948]], "relaxed_in": "r²SCAN", "before_relaxation": {"source": "a calculated one from the Materials Project", "space_group": "P4/mmm", "cell": {"a": 3.934, "c": 9.828}, "sites": [["Ba", "2g", 0, 0, 0.1956], ["Cu", "1c", 0.5, 0.5, 0], ["Hg", "1d", 0.5, 0.5, 0.5], ["O", "2f", 0, 0.5, 0], ["O", "2h", 0.5, 0.5, 0.295]]}}, "values": {"formation_energy_eV_per_atom": -1.827, "energy_above_hull_meV_per_atom": 0, "cohesive_energy_eV_per_atom": 4.3, "band_gap_eV": 0.36, "gap_is_direct": false, "least_direct_gap_eV": 1.26, "density_g_per_cm3": 6.87, "volume_Å3_per_atom": 18.2, "magnetic_order": "antiferromagnetic", "kind_of_order_is_decided_in_this_method": true, "net_moment_μB_per_formula_unit": 0.0, "formation_energy_with_spin_orbit_eV_per_atom": -1.835, "band_gap_with_spin_orbit_eV": 0.34, "dimensions_of_bonding": 3, "is_polar": false, "nearest_neighbours_Å": {"Cu–O": 1.94, "Hg–O": 1.98, "Ba–O": 2.71}, "neighbours": {"Ba": "8 O (4 at 2.71 and 4 at 2.91 Å)", "Cu": "6 O (4 at 1.94 and 2 at 2.84 Å) [CuO₄ square]", "Hg": "2 O at 1.98 Å (180° apart)", "O1": "2 Cu at 1.94 Å (180° apart) and 4 Ba at 2.71 Å", "O2": "1 Hg at 1.98 Å, 1 Cu at 2.84 Å and 4 Ba at 2.91 Å"}, "shortest_distances_of_other_pairs_Å": {"Ba–Cu": 3.34, "Ba–Ba": 3.78, "Cu–Cu": 3.89, "Hg–Hg": 3.89}, "lowest_mixture_of_other_formulas": [{"formula": "BaCuO2", "space_group": "Cmcm", "share_of_atoms": 0.5, "formation_energy_eV_per_atom": -1.864, "structure_is_from": "the Materials Project"}, {"formula": "BaHgO2", "space_group": "R-3m", "share_of_atoms": 0.5, "formation_energy_eV_per_atom": -1.778, "structure_is_from": "the Materials Project"}], "energy_above_that_mixture_meV_per_atom": -6}, "notes_on_the_results": {"notes": ["Through its 8 O, Ba shares faces with 5 Ba and 4 Cu, and corners with 8 Ba. Through its 6 O, Cu shares faces with 8 Ba, and corners with 4 Cu (Cu–O–Cu 180°). That count leaves out Hg.", "The relaxed crystal is itself among the listed phases, one from the Materials Project, and the Materials Project or the COD lists a sample in its space group.", "Without a U, the gap in r²SCAN of a compound with moments on an open d shell can be several times too narrow."]}, "run_times": {"relaxation_and_ground_state": ["r²SCAN single point, 18 runs: from 8 s (8 atoms, 72 k-points, spin-polarised) to 32 s (8 atoms, 588 k-points, spin-polarised) on 4 vCPUs (AMD EPYC), summing to 5.1 min.", "r²SCAN single point, 2 runs (16 atoms, spin-polarised, light settings): 7 s (128 k-points) and 11 s (108 k-points) on 16 vCPUs (AMD EPYC).", "r²SCAN relaxation, 6 runs (spin-polarised): from 8 s to 11 s (both of those: 8 atoms, 256 k-points, 4 steps) on 16 vCPUs (AMD EPYC), summing to 58 s.", "r²SCAN single point with band energies, 3 runs (16 atoms, 147 k-points, spin-polarised): from 10 s (bands at 15 k-points) to 14 s (bands at 60 k-points) on 16 vCPUs (AMD EPYC), summing to 37 s.", "r²SCAN single point with band energies (16 atoms, 75 k-points, bands at 12 k-points, spin-polarised): 21 s on 4 vCPUs (AMD EPYC).", "r²SCAN+SOC single point with band energies (16 atoms, 75 k-points, bands at 12 k-points): 77 s on 16 vCPUs (AMD EPYC).", "Together these used 72 vCPU-minutes."]}}